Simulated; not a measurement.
{"formula": "BaAl2(P2O7)2", "space_group": "P-1", "property": "point defect", "of": {"defect": "interstitial H"}, "method": {"name": "r²SCAN supercell at one k-point, searched from several starting structures in PBEsol, corrected for its size, and set against HSE06's band edges", "program": "VASP 6.6.1, with our DFT code for the band edges and the permittivity, and pydefect 0.10.1 for the correction", "known_error": "Hydrogen's levels were 0.07 eV from measured ones on average in eight semiconductors, though in wide gaps it came out deep where a shallow state is also seen; formation energies were 0.5 eV off for Schottky and Frenkel pairs, nearly all in halides, and a like calculation of neutral oxygen vacancies was 0.8 eV off."}, "notes": ["Charges from +1 to −3 were calculated, in a supercell of 84 atoms whose images lie 9.6 Å apart. There, at one mean-value k-point, away from Γ, VASP relaxed 16 defect structures with PBEsol, and then, with r²SCAN, the best at each charge that the defect held. A relaxation stops, often at its first step in the second functional, once it is predicted to gain under 4 meV more in the first or 8 meV in the second, and that gain is counted. One that runs out of steps may have up to 50 meV left. The size correction (after Kumagai and Oba) uses a static permittivity of 5.5 to 7.7 by axis.", "The remaining notes are on the crystal's structure and ground state.", "The gap in r²SCAN is typically 20 to 30% too narrow, by our tests."], "caution": "Some of these results are doubtful; see the notes after them.", "values": {"host_band_gap_eV": 7.47, "stable_charges": [1, -1], "transition_levels": [{"charges": "+1/-1", "above_valence_band_eV": 4.24, "below_conduction_band_eV": 3.24}], "formation_energy_with_fermi_level_at_valence_band_top_eV": {"+1": -2.02, "-1": 6.46, "-2": 14.62}, "formation_energy_with_fermi_level_in_mid_gap_eV": 1.72, "growth_for_these_energies": {"favours_the_defect": "most", "chemical_potentials_from_elements_at_0_K_eV": {"H": -0.71}, "in_equilibrium_with": ["H₂ gas at 1000 K and 1 bar"]}}, "structure": {"cell": {"a": 6.041, "b": 6.088, "c": 7.778, "alpha": 96.59, "beta": 102.3, "gamma": 104.67}, "sites": [["Ba", "1a", 0, 0, 0], ["Al", "2i", 0.3775, 0.6907, 0.2293], ["P", "2i", 0.1808, 0.4648, 0.8073], ["P", "2i", 0.4881, 0.2444, 0.3372], ["O", "2i", 0.0747, 0.6762, 0.2627], ["O", "2i", 0.2259, 0.6382, 0.9772], ["O", "2i", 0.2464, 0.6144, 0.6593], ["O", "2i", 0.3238, 0.3692, 0.2371], ["O", "2i", 0.3328, 0.3001, 0.8288], ["O", "2i", 0.4293, 0.0077, 0.2225], ["O", "2i", 0.4789, 0.2409, 0.5271]], "relaxed_in": "r²SCAN", "starting_structure": "a guess, made by putting other elements into another crystal's structure, and relaxing or resizing it with learned potentials"}, "ground_state": {"method": "r²SCAN", "program": "our DFT code", "energy_above_hull_meV_per_atom": 0, "magnetic_order": "none"}, "notes_on_the_results": {"notes": ["Aligned by the mean electrostatic potential, HSE06's valence-band top lies 0.88 eV below r²SCAN's, and its conduction-band bottom 0.27 eV above r²SCAN's, whose gap is 6.32 eV with the supercell's settings. Unless it is said below, a deep level stays put while those edges move, so its depth changes by that edge's shift.", "The level (+1/−1) takes more than one electron at once (negative U), and there the charge 0 lies 1.56 eV higher.", "At a charge of +1, it has 1 O at 1.01 Å. At a charge of −1, it has 1 P at 1.41 Å, and one P atom has moved 0.8 Å towards it.", "With the Fermi level at the valence-band top, the formation energy is 3.78 eV at a charge of 0. By these runs that charge is never stable.", "H₂ is taken as no richer than at 1000 K and 1 bar, and all else is at 0 K. Steam and hydrogen's other gaseous compounds are counted only as solids at 0 K, so in a crystal that hydrogen reduces easily the true formation energy is higher. With the Fermi level less than 2.02 eV above the valence-band top, or less than 1.02 eV below the conduction-band bottom, its energy is below zero, so it would form until it had pushed the Fermi level back.", "At a charge of −2, where it isn't stable, the last carriers may be the band's own, which only so small a cell holds near the defect. Only its likeliest places were calculated, so a lower one may have been missed. Only the nearest neighbours are listed, so longer bonds may be left out. HSE06 often makes so wide a gap too narrow, by a few tenths of an eV or, in the widest, by over 2 eV, so levels may lie further from one edge or both than is given, and one just inside the true gap may be missed. The edges' error also passes into the formation energies of charged states, and of those with a shallow or localised carrier."]}, "run_times": {"this_property": ["Our DFT code, r²SCAN single point (21 atoms, 45 k-points): 14 s on 4 vCPUs (AMD EPYC).", "Our DFT code, HSE06 single point with band energies (21 atoms, 18 k-points, bands at 2 k-points): 75 s on 16 vCPUs (AMD EPYC).", "Our DFT code, r²SCAN single point with band energies (21 atoms, 80 k-points, bands at 4 k-points): 8 s on 16 vCPUs (AMD EPYC).", "Our DFT code, r²SCAN DFPT Γ-point phonons, permittivity and Born charges with their ground state (21 atoms, 45 k-points, further k-points of its own for the field's response): 46 s on 16 vCPUs (AMD EPYC).", "pydefect, finite-size charge corrections, 17 runs: 2 to 3 s each on 4 vCPUs (AMD EPYC), summing to 42 s.", "Its runs, timed or not, include those on the perfect crystal, and any on an element, but not those behind its hull of competing phases."]}}